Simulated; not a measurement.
{"formula": "Pa2NiSi3", "space_group": "Pmm2", "property": "Bader charges", "method": {"name": "r²SCAN, with Bader's analysis of the density", "program": "our DFT code", "known_error": "In our tests on over 100 crystals, our DFT code's and VASP's mean charges of an element differed by 0.01 e in the median, and by about 0.3 e at most, in perchlorates, where our DFT code's match a calculation with all the electrons."}, "notes": ["Sites are numbered by element in the order of the structure's list, and are given only where an element's atoms differ by 0.05 e or more.", "A Bader charge is not an oxidation state: in a salt it's usually smaller, and in an alloy it also counts how the atoms share the space.", "Our own script averages the atoms' charges, and gives any maximum of the density on a bond between two like atoms of a non-metal or metalloid to those atoms.", "Electrons between the atoms, as in an electride, count as an atom's unless the density has a maximum there.", "The values leave out spin–orbit coupling.", "The remaining notes are on the crystal's structure and ground state.", "Few compounds of Pa have been made, so a missing competing phase is likelier than usual.", "DFT can miss strong correlation in the 5f bands of protactinium, so the real states at the Fermi level may be quite different."], "values": {"mean_charges_e": {"Pa": 1.58, "Ni": -1.02, "Si": -0.71}, "charges_of_unlike_sites_e": {"Si1": -0.58, "Si2": -0.98, "Si3": -0.58}, "mean_basin_volumes_Å3": {"Pa": 20.8, "Ni": 15.6, "Si": 17.1}}, "structure": {"cell": {"a": 3.992, "b": 3.986, "c": 6.814}, "sites": [["Pa", "1a", 0, 0, 0], ["Pa", "1b", 0, 0.5, 0.4992], ["Ni", "1c", 0.5, 0, 0.6718], ["Si", "1c", 0.5, 0, 0.3453], ["Si", "1d", 0.5, 0.5, 0.1685], ["Si", "1d", 0.5, 0.5, 0.8249]], "relaxed_in": "r²SCAN", "starting_structure": "a calculated one from the Open Quantum Materials Database"}, "ground_state": {"method": "r²SCAN", "program": "our DFT code", "energy_above_hull_meV_per_atom": 14, "magnetic_order": "none"}, "notes_on_the_results": {"notes": ["The remaining notes are on the crystal's structure and ground state.", "The crystal lies 14 meV per atom above another structure of this formula, one built by analogy with a form of Th₂NiSi₃, in space group P-6m2."]}, "run_times": {"this_property": ["Our DFT code, r²SCAN single point with Bader charges (6 atoms, 810 k-points): 33 s on 4 vCPUs (AMD EPYC)."]}}